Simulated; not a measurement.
{"formula": "La2GdAuO6", "space_group": "P-1", "property": "refractive index and optical absorption", "method": {"name": "r²SCAN by independent particles, moved to HSE06's gap, without excitons, local fields, phonons or spin–orbit coupling", "program": "dft", "known_error": "We have no test on magnets, and in our tests on 54 other crystals with direct gaps over 1.2 eV, it missed the refractive index measured below the gap by 3% on average."}, "notes": ["The onsets share the error of HSE06's gap. In our one test on a compound with trivalent Cu, Ag or Au, the mixed-valent AgO, HSE06's gap was a few tenths of an eV narrower than the measured one, though it often overstates other metals' gaps between d levels.", "The remaining notes are on the crystal's structure and ground state.", "The gap in r²SCAN is typically 20 to 30% too narrow, by our tests.", "r²SCAN can choose the wrong magnetic order, or give one to a crystal that really has none."], "structure": {"cell": {"a": 3.769, "b": 5.694, "c": 7.332, "alpha": 89.88, "beta": 78.12, "gamma": 89.35}, "sites": [["La", "2i", 0.3967, 0.5285, 0.2657], ["Gd", "1a", 0, 0, 0], ["Au", "1b", 0, 0, 0.5], ["O", "2i", 0.1138, 0.1885, 0.7111], ["O", "2i", 0.1561, 0.7006, 0.6091], ["O", "2i", 0.4825, 0.249, 0.0238]], "relaxed_in": "r²SCAN", "starting_structure": "a calculated one from the Open Quantum Materials Database"}, "values": {"refractive_index_at_long_wavelengths": 2.12, "electronic_permittivity": 4.5, "refractive_index_at_589_nm": 2.18, "refractive_index_at_589_nm_by_polarisation": {"at 36° from a": 2.03, "at 37° from c": 2.22, "at 34° from b": 2.28}, "birefringence_at_long_wavelengths": 0.216, "birefringence_at_589_nm": 0.252, "abbe_number": 25, "onset_of_direct_absorption_at_1_per_μm_eV": 3.75, "onset_above_band_gap_eV": 0.34, "onset_of_direct_absorption_at_10_per_μm_eV": 4.09, "direct_absorption_at_589_nm_per_μm": 0, "efficiency_of_an_ideal_solar_cell_0.5_μm_thick_by_direct_absorption_percent": 0.5}, "ground_state": {"method": "r²SCAN", "program": "dft", "energy_above_hull_meV_per_atom": 20, "magnetic_order": "antiferromagnetic"}, "notes_on_the_results": {"notes": ["Every transition is moved up by 1.19 eV, which makes the least direct gap 3.57 eV, as in HSE06. The band gap in HSE06 is 3.42 eV, and without phonons nothing is absorbed between the two.", "The transition across r²SCAN's least direct gap is forbidden or nearly so: its Kane energy 2|p|²/m is under 0.01 eV. The first transition at that point whose mean Kane energy is 1 eV or more lies 2.29 eV higher.", "Some polarisation reaches 1 per μm at 3.65 eV, and at 3.96 eV all of them do, a spread of 0.31 eV. The first polarisation lies at 22° from c and the last at 36° from a, 78° apart.", "Up to 11 eV, the mean ε₂, smoothed by 0.1 eV, has a peak of 6.4 at 7.0 eV.", "In a magnet one shift for all transitions is crude, and those within an ion's own shell, which colour many such crystals, are missing. If p, d or f levels of Au form a band edge, spin–orbit coupling mixes them, which can brighten a weak or forbidden transition, though not one that parity forbids, and can shrink the spread between polarisations. r²SCAN misplaces the f levels of La and Gd, so the transitions from or to them are unreliable.", "In hindsight, the test on AgO probably shows no error of HSE06's."]}, "run_times": {"this_property": ["HSE06 single point with band energies (20 atoms, 3×3×3 k-mesh, bands at 9 k-points, spin-polarised): 83 s on 16 vCPUs (Intel Xeon).", "r²SCAN single point with independent-particle optics (20 atoms, 128 k-points, 64-point k-mesh for the optics, 232 bands, k·p interpolation between the k-points, spin-polarised): 2.4 min on 16 vCPUs (Intel Xeon).", "r²SCAN single point with independent-particle optics (20 atoms, 128 k-points, 1 k-point for the optics, 102 empty bands, spin-polarised): 1.8 min on 16 vCPUs (Intel Xeon).", "Together these used 89 vCPU-minutes."]}}